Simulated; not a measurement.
{"formula": "Mn3(AsO4)2", "space_group": "P2_1/c", "property": "magnetic ground state among collinear orders", "method": {"name": "r²SCAN+U (U = 1.7 eV on Mn)", "program": "dft", "known_error": "On oxides and halides with a U in our tests, it told rightly whether a magnet has a net moment or is an antiferromagnet in 158 of 184, missed measured ordered moments by 0.3 μB on average, and gave an order to 10 of 11 that really have none. Its competing phases and elements may have used any of our builds. Put on one zero, their energies agreed within 0.13 meV per atom in nine of ten, but about one magnetic run in fifty ended in another state."}, "notes": ["The moments are spins alone, and a site's is that within a sphere whose radius is about 0.4 of its atom's shortest bond.", "A label such as Mn1 counts that element's sites, in the structure's order.", "A real form can lie above another if it is made at high pressure or temperature. DFT can also misrank two forms, as r²SCAN puts rutile above anatase, and hcp Co above bcc.", "In our tests on oxides of divalent Mn or Ni, the gap in r²SCAN with a U was mostly too narrow, by up to 1.8 eV."], "caution": "Some of these results are doubtful; see the notes after them.", "values": {"magnetic_order": "ferrimagnetic", "kind_of_order_is_decided_in_this_method": false, "net_moment_μB_per_formula_unit": 0.0, "site_moments_μB": {"Mn1": 4.21, "Mn2": -4.05, "Mn3": [4.16, -4.16], "O2": 0.04, "O7": [0.0, -0.03]}, "list_of_orders": [{"order": "spins opposed in none of the Mn1–Mn1 pairs at 3.32 Å, none of the Mn3–Mn3 pairs at 3.45 Å, all of the Mn1–Mn2 pairs at 3.66 Å, all of the Mn2–Mn3 pairs at 3.66 Å, all of the Mn1–Mn2 pairs at 4.09 Å and all of the Mn3–Mn3 pairs at 5.62 Å", "energy_meV_per_magnetic_atom": -10.1}, {"order": "the ground state's order (spins opposed in none of the Mn1–Mn1 pairs at 3.32 Å, all of the Mn3–Mn3 pairs at 3.45 Å, all of the Mn1–Mn2 pairs at 3.66 Å, half of the Mn2–Mn3 pairs at 3.66 Å, all of the Mn1–Mn2 pairs at 4.09 Å and all of the Mn3–Mn3 pairs at 5.62 Å)", "energy_meV_per_magnetic_atom": -9.4}, {"order": "spins opposed in none of the Mn1–Mn1 pairs at 3.32 Å, all of the Mn3–Mn3 pairs at 3.45 Å, all of the Mn1–Mn2 pairs at 3.66 Å, half of the Mn2–Mn3 pairs at 3.66 Å, all of the Mn1–Mn2 pairs at 4.09 Å and none of the Mn3–Mn3 pairs at 5.62 Å", "energy_meV_per_magnetic_atom": -9.3}, {"order": "spins opposed in all of the Mn1–Mn1 pairs at 3.32 Å, none of the Mn3–Mn3 pairs at 3.45 Å, all of the Mn1–Mn2 pairs at 3.66 Å, all of the Mn2–Mn3 pairs at 3.66 Å, half of the Mn1–Mn2 pairs at 4.09 Å and all of the Mn3–Mn3 pairs at 5.62 Å", "energy_meV_per_magnetic_atom": -8.8}, {"order": "parallel spins", "energy_meV_per_magnetic_atom": 0}]}, "structure": {"cell": {"a": 9.11, "b": 11.818, "c": 6.437, "beta": 98.64}, "sites": [["Mn", "4e", 0.06, 0.1131, 0.1414], ["Mn", "4e", 0.2687, 0.0798, 0.6696], ["Mn", "4e", 0.3666, 0.6977, 0.6268], ["As", "4e", 0.0874, 0.6365, 0.8917], ["As", "4e", 0.3934, 0.0826, 0.1897], ["O", "4e", 0.0715, 0.2103, 0.606], ["O", "4e", 0.0753, 0.5655, 0.6608], ["O", "4e", 0.1204, 0.5606, 0.1161], ["O", "4e", 0.2312, 0.7258, 0.8792], ["O", "4e", 0.2604, 0.0827, 0.9768], ["O", "4e", 0.2866, 0.1183, 0.372], ["O", "4e", 0.4764, 0.5456, 0.7358], ["O", "4e", 0.4791, 0.6828, 0.3353]], "relaxed_in": "r²SCAN+U (U = 1.7 eV on Mn)", "starting_structure": "a measured one from the Crystallography Open Database"}, "ground_state": {"method": "r²SCAN+U", "program": "dft", "energy_above_hull_meV_per_atom": 10}, "notes_on_the_results": {"notes": ["By their coarse meshes of k-points, the list's energies can be several meV off.", "The crystal lies 10 meV per atom above another structure of this formula, a measured one (COD 1560681) in space group P2_1/c too but with its atoms arranged differently.", "The magnetic order is undecided, since the lowest states are too close to rank with confidence. One of them has a net moment of 5.0 μB per formula unit, and the values are for another. Spins are parallel out to 3.32 Å, and opposed in all of the Mn3–Mn3 pairs at 3.45 Å and in all of the Mn1–Mn2 pairs at 3.66 Å.", "No state is clearly lower than this one, of those found from 67 collinear starts. The list's distances and energies, per Mn, are from rougher runs with fewer k-points, on the structure relaxed from parallel spins. With the full k-points, and relaxed only where that promised a gain, this state lies 9.4 meV per Mn below parallel spins. Relaxing this order promised next to no gain, so its structure is the one to which the parallel start relaxed. The gap depends on the order: in r²SCAN+U and on the same k-points, another state, with a net moment of 5.0 μB per formula unit, has a gap that is 0.12 eV narrower. The list leaves out further states, from −9.2 up."]}}